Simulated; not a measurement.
{"formula": "SrBi2Nb2O9", "space_group": "Cmc2_1", "property": "the electronic and static permittivities, Born charges and optical vibrations at Γ", "method": {"name": "the dielectric response, starting from the crystal as relaxed in PBE", "program": "our DFT code", "run_in": "PBE", "as_run": ["Our DFT code calculated the response to a field and the vibrations at Γ by perturbation theory in PBE, for the relaxed crystal."], "by_quantity": ["birefringence: PBE, of the electrons alone, at long wavelengths; in size", "refractive index: PBE, of the electrons alone, at long wavelengths"], "in_general": "Perturbation theory gives the electronic permittivity and, except in most magnets, the Born charges. Where it can't take the ground state's functional, another stands in. Harmonic vibrations give the ions' part. Against measurements, r²SCAN's electronic permittivity was typically 5% off (HSE06's 2%), at worst 31% high or 66% low, and the top frequency 3%. Across 120 crystals, r²SCAN's static permittivity was typically 4% off below 20, and 21% above. Our DFT code gives the electrons' response and force constants. A repeat uses VASP. Our own scripts take slopes where runs give only forces or Berry phases, impose symmetry and sum rules, find the modes, and apply Gonze and Lee's formulas."}, "notes": ["Our DFT code calculated the response to a field and the vibrations at Γ by perturbation theory in PBE, for the relaxed crystal."], "values": {"electronic_permittivity": 5.8, "static_permittivity": 77.4, "refractive_index": 2.408, "birefringence": 0.034, "lowest_optical_vibration_at_Γ_in_cm⁻¹": 41, "highest_vibration_at_Γ_without_the_longitudinal_shift_in_cm⁻¹": 843, "highest_vibration_at_Γ_with_the_longitudinal_shift_in_cm⁻¹": 843}, "structure": {"cell": {"a": 25.343, "b": 5.624, "c": 5.667}, "sites": [["Sr", "4a", 0, 0.2497, 0], ["Bi", "8b", 0.2, 0.2167, 0.0888], ["Nb", "8b", 0.0822, 0.2508, 0.4962], ["O", "4a", 0, 0.301, 0.4559], ["O", "8b", 0.066, 0.0203, 0.7325], ["O", "8b", 0.0846, 0.4772, 0.1948], ["O", "8b", 0.1545, 0.1774, 0.458], ["O", "8b", 0.2496, 0.4796, 0.2931]], "relaxed_in": "PBE", "starting_structure": "a calculated one from the Materials Project"}, "notes_on_the_results": {"notes": ["Electronic permittivity ε∞, with the ions held: 5.83 along a, 5.86 along b and 5.70 along c, with a mean of 5.80. Well below the gap and above the vibrations, the mean gives a refractive index of 2.408, and the birefringence is 0.034.", "Born charges in e, as means over directions, with their range over an element's sites: Sr +2.55, Bi +4.47, Nb +7.45, O −3.15 to −2.74.", "Static permittivity, with the ions free and the cell held: 144 along a, 47.4 along b and 40.2 along c, with a mean of 77.4. Of the 71.6 that the ions add to the mean, 38.3 comes from the vibration at 44 cm⁻¹ (kinetic energy 50% Bi, 32% O and 11% Nb). The lowest vibration that adds 0.1 or more is at 41 cm⁻¹ (48% Bi, 24% Nb, 14% O and 14% Sr), and adds 3.48. The polar vibrations' mean frequency, weighted by what each adds and taken over inverse squares, is 55 cm⁻¹.", "Optical vibrations at Γ, without the longitudinal shift, run from 41 to 843 cm⁻¹, and number 81. The lowest one's kinetic energy is 48% Bi, 24% Nb, 14% O and 14% Sr, and the highest one's 99% O. With the field that a long polar wave brings, the highest frequency in any direction is 843 cm⁻¹."]}, "run_times": {"this_calculation": ["Our DFT code, PBE DFPT Γ-point phonons, permittivity and Born charges with their ground state (28 atoms, 48 k-points, 96-point k-mesh for the field's response in a reduced basis): 38 min on 16 vCPUs (Intel Xeon)."]}}